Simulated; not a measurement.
{"formula": "Ir2PdZn6", "space_group": "P-31m", "property": "relaxed structure and formation energy", "method": {"name": "r²SCAN", "program": "dft", "known_error": "On alloys and other crystals with few anions or none in our tests, it missed measured formation enthalpies by 0.05 eV per atom and volumes by 1.5% on average. Its competing phases and elements may have used any of our builds. Put on one zero, their energies agreed within 0.13 meV per atom in nine of ten, but about one magnetic run in fifty ended in another state."}, "notes": ["A learned potential took the relaxation's first steps, and DFT finished it. No distortion of lower symmetry was looked for, except any that an order of spins or orbitals brings, so the crystal may be unstable against one.", "The values with spin–orbit coupling rest on a further run, with no atom moved. All the others leave it out.", "The hull is built from a list of measured and predicted phases of these elements, in the same method. Most of those were relaxed by a learned potential and then loosely by DFT, which in a few left the potential's cell as it was.", "In our tests the cohesive energies of 22 transition metals missed by 0.4 eV per atom on average, and a compound carries its elements' errors in proportion.", "The states at the Fermi level are averaged over about 0.1 eV.", "The formation energy is relative to fcc Ir, fcc Pd (ferromagnetic in r²SCAN, unlike the real metal; the moments lower that metal by about 10 meV per Pd atom) and hcp Zn.", "Our list of phases has no other structure of this formula, so none was compared."], "structure": {"cell": {"a": 7.161, "c": 2.77}, "sites": [["Ir", "2c", "1/3", "2/3", 0], ["Pd", "1a", 0, 0, 0], ["Zn", "6k", 0.335, 0, 0.4401]], "relaxed_in": "r²SCAN", "before_relaxation": {"source": "a calculated one from the Alexandria database", "space_group": "P-31m", "cell": {"a": 7.263, "c": 2.794}, "sites": [["Ir", "2c", "1/3", "2/3", 0], ["Pd", "1a", 0, 0, 0], ["Zn", "6k", 0.335, 0, 0.437]]}}, "values": {"formation_energy_eV_per_atom": -0.279, "energy_above_hull_meV_per_atom": 82, "cohesive_energy_eV_per_atom": 3.3, "band_gap_eV": 0.0, "states_at_fermi_level_per_eV_per_atom": 0.26, "unenhanced_sommerfeld_coefficient_mJ_per_K2_per_mol_of_atoms": 0.61, "density_g_per_cm3": 11.92, "volume_Å3_per_atom": 13.67, "magnetic_order": "none", "formation_energy_with_spin_orbit_eV_per_atom": -0.27, "band_gap_with_spin_orbit_eV": 0.0, "states_at_fermi_level_with_spin_orbit_per_eV_per_atom": 0.28, "dimensions_of_bonding": 3, "is_polar": false, "nearest_neighbours_Å": {"Zn–Zn": 2.39, "Ir–Zn": 2.68, "Pd–Zn": 2.69}, "neighbours": {"Ir": "12 Zn (6 at 2.68 and 6 at 2.84 Å) and 2 Ir at 2.77 Å", "Pd": "12 Zn (6 at 2.69 and 6 at 2.86 Å) and 2 Pd at 2.77 Å", "Zn": "5 Zn (1 at 2.39, 2 at 2.42 and 2 at 2.77 Å), 4 Ir (2 at 2.68 and 2 at 2.84 Å) and 2 Pd at 2.69 and 2.86 Å"}, "lowest_mixture_of_other_formulas": [{"formula": "Ir4Zn9", "space_group": "I4/mmm", "share_of_atoms": 0.722, "formation_energy_eV_per_atom": -0.305, "structure_is_from": "our own calculations"}, {"formula": "PdZn", "space_group": "P4/mmm", "share_of_atoms": 0.167, "formation_energy_eV_per_atom": -0.596, "structure_is_from": "the Materials Project"}, {"formula": "PdZn3", "space_group": "I4/mmm", "share_of_atoms": 0.111, "formation_energy_eV_per_atom": -0.376, "structure_is_from": "the Materials Project"}], "energy_above_that_mixture_meV_per_atom": 82}, "notes_on_the_results": {"notes": ["No lower state came from starting with parallel spins.", "Its electrons could fill whole bands, but these overlap the next by at least 1.74 eV."]}, "run_times": {"relaxation_and_ground_state": ["The learned potential PET-MAD, first guess at the structure, which DFT may not use (9 atoms): 10 s on 4 vCPUs (AMD EPYC).", "r²SCAN single point, 5 runs (9 atoms): from 7 s (325 k-points, light settings) to 19 s (325 k-points, spin-polarised, light settings) on 4 vCPUs (Intel Xeon), summing to 64 s.", "r²SCAN relaxation, 2 runs (9 atoms): 5 s (375 k-points, 8 steps) and 14 s (882 k-points, 4 steps) on 16 vCPUs.", "r²SCAN single point with band energies (9 atoms, 375 k-points, bands at 247 k-points): 12 s on 16 vCPUs (Intel Xeon).", "r²SCAN single point with density of states (9 atoms, 176 k-points, 1,408-point k-mesh for the density of states): 13 s on 4 vCPUs (Intel Xeon).", "r²SCAN+SOC single point with density of states (9 atoms, 176 k-points, 1,408-point k-mesh for the density of states): 21 s on 16 vCPUs (Intel Xeon).", "Together these used 20 vCPU-minutes."]}}